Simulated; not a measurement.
{"formula": "CsYAs2S7", "space_group": "C2", "property": "relaxed structure and formation energy", "method": {"name": "r²SCAN+rVV10", "program": "dft"}, "notes": ["A learned potential took the relaxation's first steps, and DFT finished it. No distortion of lower symmetry was looked for, except any that an order of spins or orbitals brings, so the crystal may be unstable against one.", "The hull is built from a list of measured and predicted phases of these elements, in the same method. Most of those were relaxed by a learned potential and then loosely by DFT, which in a few left the potential's cell as it was.", "In our tests the cohesive energies of 22 transition metals missed by 0.4 eV per atom on average, and a compound carries its elements' errors in proportion.", "A label such as S1 counts that element's sites, in the structure's order.", "Our list of phases has no other structure of this formula, so none was compared.", "The gap in r²SCAN+rVV10 is typically 20 to 30% too narrow, by our tests."], "values": {"formation_energy_eV_per_atom": -0.85, "energy_above_hull_meV_per_atom": 54, "cohesive_energy_eV_per_atom": 3.83, "band_gap_eV": 1.89, "gap_is_direct": true, "least_direct_gap_eV": 1.89, "density_g_per_cm3": 3.19, "volume_Å3_per_atom": 28.17, "magnetic_order": "none", "dimensions_of_bonding": 3, "is_polar": true, "nearest_neighbours_Å": {"As–S": 2.14, "Y–S": 2.74, "Cs–S": 3.57}, "neighbours": {"Cs": "10 S at 3.57 to 4.05 Å [2 more S at 4.41 Å]", "Y": "6 S (4 at 2.74 and 2 at 2.76 Å)", "As": "4 S (2 at 2.14, 1 at 2.15 and 1 at 2.28 Å) [AsS₄ tetrahedron, angles 102 to 121°]", "S1": "2 As at 2.28 Å (103° apart) and 2 Cs at 3.57 Å", "S2 and S4": "1 As at 2.14 Å, 1 Y at 2.74 to 2.76 Å and 1 Cs at 3.66 to 3.77 Å", "S3": "1 As at 2.15 Å, 1 Y at 2.74 Å and 2 Cs at 3.85 and 4.05 Å"}, "shortest_distances_of_other_pairs_Å": {"Cs–As": 4.31}, "lowest_mixture_of_other_formulas": [{"formula": "Cs2As8S13", "space_group": "Pbcn", "share_of_atoms": 0.348, "formation_energy_eV_per_atom": -0.416, "structure_is_from": "the Materials Project"}, {"formula": "CsAsS3", "space_group": "P2_1", "share_of_atoms": 0.303, "formation_energy_eV_per_atom": -0.67, "structure_is_by_analogy": true}, {"formula": "YS2", "space_group": "P2_1/c", "share_of_atoms": 0.273, "formation_energy_eV_per_atom": -2.037, "structure_is_by_analogy": true}, {"formula": "S", "share_of_atoms": 0.076}], "energy_above_that_mixture_meV_per_atom": 54}, "structure": {"cell": {"a": 9.208, "b": 10.254, "c": 6.648, "beta": 99.16}, "sites": [["Cs", "2a", 0, 0, 0], ["Y", "2b", 0, 0.6186, 0.5], ["As", "4c", 0.1924, 0.2656, 0.5973], ["S", "2b", 0, 0.128, 0.5], ["S", "4c", 0.1226, 0.4273, 0.7616], ["S", "4c", 0.1631, 0.6468, 0.1924], ["S", "4c", 0.2083, 0.7968, 0.6692]], "relaxed_in": "r²SCAN+rVV10", "before_relaxation": {"source": "a calculated one from the Open Quantum Materials Database", "space_group": "C2", "cell": {"a": 9.314, "b": 10.415, "c": 6.999, "beta": 99.79}, "sites": [["Cs", "2a", 0, 0, 0], ["Y", "2b", 0, 0.5918, 0.5], ["As", "4c", 0.1954, 0.2406, 0.5939], ["S", "2b", 0, 0.1062, 0.5], ["S", "4c", 0.1291, 0.4033, 0.7515], ["S", "4c", 0.1619, 0.6178, 0.2072], ["S", "4c", 0.2058, 0.7701, 0.6609]]}}, "notes_on_the_results": {"notes": ["Through its 6 S, Y shares edges with 2 As, and corners with 2 As. Through its 4 S, As shares an edge with 1 Y, and corners with 1 Y and 1 As (As–S–As 103°). That count leaves out Cs.", "The formation energy is relative to bcc Cs, hcp Y (ferromagnetic in r²SCAN+rVV10, unlike the real metal; the moments lower that metal by about 40 meV per Y atom), grey As and orthorhombic S₈.", "No moments survive from a start with parallel spins.", "The band gap is direct, at Γ."], "on_the_method": {"known_error": "On compounds with a large volume per atom in our tests, it missed measured formation enthalpies by 0.06 eV per atom and volumes by 1.7% on average. Its competing phases and elements may have used any of our builds. Put on one zero, their energies agreed within 0.13 meV per atom in nine of ten, but about one magnetic run in fifty ended in another state."}}, "run_times": {"relaxation_and_ground_state": ["The learned potential PET-MAD, first guess at the structure, which DFT may not use (11 atoms): 10 s on 4 vCPUs (AMD EPYC).", "r²SCAN+rVV10 single point (11 atoms, 36 k-points, spin-polarised): 31 s on 4 vCPUs (Intel Xeon).", "r²SCAN+rVV10 single point (11 atoms, 128 k-points): 18 s on 16 vCPUs (Intel Xeon).", "r²SCAN+rVV10 relaxation (11 atoms, 36 k-points, 8 steps): 19 s on 16 vCPUs (Intel Xeon).", "r²SCAN+rVV10 single point with band energies (11 atoms, 36 k-points, bands at 86 k-points): 16 s on 16 vCPUs (Intel Xeon).", "r²SCAN+rVV10 single point with band energies (11 atoms, 36 k-points, bands at 5 k-points): 17 s on 4 vCPUs (Intel Xeon).", "Together these used 18 vCPU-minutes."]}}